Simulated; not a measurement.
{"formula": "K7O2Br3", "space_group": "I4/mmm", "property": "orbital make-up of the electronic states", "method": {"name": "r²SCAN+rVV10, with Löwdin's projections of the states", "program": "our DFT code", "known_error": "In our tests on 61 crystals, our DFT code and VASP agreed within 0.05 eV on a centre and 1 point on a share nine times in ten, but another choice of orbitals often changes a share by 10 to 60% of itself, and typically moves a centre by 0.1 eV, or by 0.3 for an early metal's d and 0.7 for a metal's p."}, "notes": ["Our DFT code projects the states on free atoms' orbitals, made orthogonal by Löwdin's method, and our own script averages over energy, so counts and shares are approximate.", "A shell's centre is the mean energy of the middle 80% of its filled states, over all its element's atoms, and its marks are the means around their 10% and 90% points. Its count includes its share of the bonds, so a formally empty shell has one too.", "What a shell has below the lowest energy that is counted, as in the 2s bands of N, O and F, is left out, so its count can be short.", "Energies are from the valence-band top, and states are counted down to −12 eV, or −17 for K 3p. A shell may have gaps between its marks, so its centre is a mean and needn't be a level. Weight in a distant band can pull a mark far out, and the centre too.", "The shares of the highest filled and the lowest empty state are means over any states that are degenerate with them. Those within 0.3 eV can differ, since a flatter band nearby can outweigh that state.", "These states are calculated without spin–orbit coupling, which would split Br 4p.", "The remaining notes are on the crystal's structure and ground state.", "The gap in r²SCAN+rVV10 is typically 20 to 30% too narrow, by our tests."], "caution": "Some of these results are doubtful; see the notes after them.", "structure": {"cell": {"a": 5.123, "c": 26.571}, "sites": [["K", "2a", 0, 0, 0], ["K", "4e", 0, 0, 0.1926], ["K", "8g", 0, 0.5, 0.0956], ["O", "4e", 0, 0, 0.0979], ["Br", "2b", 0, 0, 0.5], ["Br", "4e", 0, 0, 0.3166]], "relaxed_in": "r²SCAN+rVV10", "starting_structure": "a calculated one, made by putting other elements into a structure from the Materials Project or the Crystallography Open Database and relaxing it with the learned potential PET-OMat"}, "values": {"filled_shells": {"K 3p": {"electrons_per_atom": 6.0, "centre_eV": -14.11, "lower_mark_eV": -14.7, "upper_mark_eV": -13.4}, "O 2p": {"electrons_per_atom": 5.4, "centre_eV": -0.52, "lower_mark_eV": -0.9, "upper_mark_eV": -0.2}, "Br 4p": {"electrons_per_atom": 5.7, "centre_eV": -4.06, "lower_mark_eV": -4.3, "upper_mark_eV": -3.9}}, "shares_within_0.3_eV_of_the_valence_band_top_percent": {"O 2p": 92, "the rest": 7}, "shares_within_0.3_eV_of_the_conduction_band_bottom_percent": {"O 2p": 2, "Br 4p": 2, "the rest": 96}, "shares_of_the_highest_filled_state_percent": {"O 2p": 94, "the rest": 5}, "shares_of_the_lowest_empty_state_percent": {"the rest": 100}}, "ground_state": {"method": "r²SCAN+rVV10", "program": "our DFT code", "energy_above_hull_meV_per_atom": 1, "magnetic_order": "none"}, "notes_on_the_results": {"notes": ["The highest energy at which K 3p holds most of the states is −12.87 eV, and the next band begins 8.40 eV above that.", "The rest of the states lies in shells that aren't named, such as most elements' outer s, or in no orbital, as between the atoms. At the conduction-band bottom it is so large that the named shells are a poor description. Most metals' empty p shells aren't projected on, so their neighbours' counts and shares take in part of that weight."]}, "run_times": {"this_property": ["Our DFT code, r²SCAN+rVV10 single point with density of states (12 atoms, 5×5×5 k-mesh, 11×11×11 k-mesh for the density of states): 21 s on 16 vCPUs (AMD EPYC)."]}}